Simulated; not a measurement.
{"formula": "Li2SmTmSe4", "space_group": "P2/m", "property": "relaxed structure and formation energy", "method": {"name": "r²SCAN", "program": "our DFT code", "known_error": "On compounds of trivalent lanthanides with 4f in the core in our tests, it missed measured volumes by 1.5% and five formation enthalpies by 0.1 eV per atom on average. Its competing phases and elements may have used any of our builds. Put on one zero, their energies agreed within 0.13 meV per atom in nine of ten, but about one magnetic run in fifty ended in another state."}, "notes": ["A learned potential took the relaxation's first steps, and DFT finished it. No distortion of lower symmetry was looked for, except any that an order of spins or orbitals brings, so the crystal may be unstable against one.", "The hull is built from a list of measured and predicted phases of these elements, in the same method. Most of those were relaxed by a learned potential and then loosely by DFT, which in a few left the potential's cell as it was.", "A label such as Li1 counts that element's sites, in the structure's order.", "The formation energy is relative to bcc Li, rhombohedral Sm, hcp Tm (taken without spin, though weak 5d moments would lower that metal by about 25 meV per atom in r²SCAN with 4f frozen) and trigonal Se.", "Our list of phases has no other structure of this formula, so none was compared.", "Sm and Tm are calculated as trivalent, with their 4f electrons held in the core, so those moments and levels are left out. Their PAW files are pslibrary's, regenerated with an added f projector that was set by agreement with VASP.", "Holding 4f in the core leaves false steps in formation energy from one lanthanide to the next. The energy above the hull mostly cancels these steps. A frozen 4f shell overstates the lanthanides' contraction. In our r²SCAN tests against measured cells, insulators' volumes were typically 2% too large with Pr or Nd and 1 to 2% too small with Dy to Tm, against 0.5% too large with Y, La or Lu. Sm's empty 4f level may really lie below the conduction band, and narrow the gap. Tm's empty 4f level may really lie below the conduction band, and narrow the gap.", "The gap in r²SCAN is typically 20 to 30% too narrow, by our tests."], "values": {"formation_energy_eV_per_atom": -1.946, "energy_above_hull_meV_per_atom": 5, "band_gap_eV": 1.9, "gap_is_direct": true, "least_direct_gap_eV": 1.9, "density_g_per_cm3": 5.78, "volume_Å3_per_atom": 23.33, "magnetic_order_without_4f_moments": "none", "dimensions_of_bonding": 3, "is_polar": false, "nearest_neighbours_Å": {"Li–Se": 2.81, "Tm–Se": 2.83, "Sm–Se": 2.89}, "neighbours": {"Li1": "6 Se (4 at 2.88 and 2 at 2.89 Å) [LiSe₆ octahedron]", "Li2": "6 Se (2 at 2.81 and 4 at 2.82 Å) [LiSe₆ octahedron]", "Sm": "6 Se (4 at 2.89 and 2 at 2.90 Å) [SmSe₆ octahedron]", "Tm": "6 Se (2 at 2.83 and 4 at 2.84 Å) [TmSe₆ octahedron]", "Se1": "3 Li (2 at 2.82 and 1 at 2.89 Å), 1 Tm at 2.83 Å and 2 Sm at 2.89 Å", "Se2": "3 Li (1 at 2.81 and 2 at 2.88 Å), 2 Tm at 2.84 Å and 1 Sm at 2.90 Å"}, "lowest_mixture_of_other_formulas": [{"formula": "LiSmSe2", "space_group": "R-3m", "share_of_atoms": 0.5, "formation_energy_eV_per_atom": -1.942, "structure_is_by_analogy": true}, {"formula": "LiTmSe2", "space_group": "R-3m", "share_of_atoms": 0.5, "formation_energy_eV_per_atom": -1.961, "structure_is_by_analogy": true}], "energy_above_that_mixture_meV_per_atom": 5}, "structure": {"cell": {"a": 6.906, "b": 4.072, "c": 7.058, "beta": 109.9}, "sites": [["Li", "1a", 0, 0, 0], ["Li", "1f", 0, 0.5, 0.5], ["Sm", "1e", 0.5, 0.5, 0], ["Tm", "1g", 0.5, 0, 0.5], ["Se", "2m", 0.2462, 0, 0.7408], ["Se", "2n", 0.2501, 0.5, 0.2576]], "relaxed_in": "r²SCAN", "before_relaxation": {"source": "a calculated one from the Alexandria database", "space_group": "P2/m", "cell": {"a": 6.916, "b": 4.089, "c": 7.083, "beta": 109.92}, "sites": [["Li", "1a", 0, 0, 0], ["Li", "1f", 0, 0.5, 0.5], ["Sm", "1e", 0.5, 0.5, 0], ["Tm", "1g", 0.5, 0, 0.5], ["Se", "2m", 0.2443, 0, 0.7406], ["Se", "2n", 0.248, 0.5, 0.2568]]}}, "notes_on_the_results": {"notes": ["Through its 6 Se, Li1 shares edges with 6 Li, 4 Sm and 2 Tm, and corners with 6 Tm. Through its 6 Se, Li2 shares edges with 6 Li, 2 Sm and 4 Tm, and corners with 6 Sm. Through its 6 Se, Sm shares edges with 6 Li, 2 Sm and 4 Tm, and corners with 6 Li. Through its 6 Se, Tm shares edges with 6 Li, 4 Sm and 2 Tm, and corners with 6 Li.", "No moments survive from a start with parallel spins.", "The band gap is direct, at Γ. The conduction bands are as low at the zone-boundary point k = (0.5, 0.5, −0.5), to within 0.01 eV. Here k is in the reciprocal axes of the conventional cell."]}, "run_times": {"relaxation_and_ground_state": ["The learned potential PET-OMat, first guess at the structure, which DFT may not use (8 atoms): 8 s on 4 vCPUs (AMD EPYC).", "Our DFT code, r²SCAN single point, 2 runs (8 atoms): 11 s (54 k-points, spin-polarised) and 31 s (224 k-points) on 4 vCPUs.", "Our DFT code, r²SCAN relaxation (8 atoms, 54 k-points, 6 steps): 13 s on 4 vCPUs (Intel Xeon).", "Our DFT code, r²SCAN single point with band energies, 3 runs (8 atoms, 54 k-points): from 10 s (bands at 10 k-points) to 18 s (bands at 114 k-points) on 4 vCPUs (Intel Xeon), summing to 38 s.", "Together these used 6.7 vCPU-minutes."]}}